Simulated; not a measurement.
{"material": "amorphous Lu₀.₆Ga₀.₄O₁.₀₉N₀.₂₇ on SiGe", "family": "amorphous insulators on silicon, germanium and other cubic channels", "design": {"channel": "SiGe", "host": "Lu", "guest": "Ga", "share": 0.4, "nitrogen": 0.2}, "what": "one periodic stack of amorphous Lu₀.₆Ga₀.₄O₁.₀₉N₀.₂₇ and SiGe(001), with two interfaces", "formula": "Ga22Lu33Ge44N19O70Si44", "method": "A stack is periodic, with two abrupt interfaces on SiGe(001), and has no native oxide, interlayer, hydrogen or fixed charge. The insulator has just enough extra anions to take the electrons of the faces' cut bonds. The channel is an unstrained, ordered cell of eight atoms, and not a random alloy. The insulator was melted and quenched between the faces by the learned potential PET-MAD, with every mass set to 25 u, under restraints that keep the channel whole, its back bonds free of anions, the anions apart and the film unpolarised. Then r²SCAN relaxed it for up to about eight steps at one k-point, with the channel's inner planes held, and lined up the two sides by the potentials at their atoms. The insulator's edges are medians over 6 cells of the glass alone, which PET-MAD quenched and r²SCAN relaxed. They are from PBE0 with 1/ε∞ of exact exchange, in one snapshot of PET-MAD's zero-point and 300 K vibrations. The channel's edges are HSE06's at r²SCAN's lattice, with the valence edge raised as spin–orbit coupling raises r²SCAN's. The code is our DFT code, but for the channel's lattice and spin–orbit shift and the glass's ε∞, which are VASP's.", "check_against_measurements": {"summary": "This method failed its check, against internal photoemission from one group on 12 channels and photoemission from seven groups on silicon. Between channels, a change in the insulator's conduction edge over the channel's valence edge was 0.68 eV off (root mean square), where 0.5 was allowed and predicting no change gives 0.70. A change of insulator was 0.69 eV off for electrons, against 0.64, and 0.87 for holes, against 0.92. Without silica, both were about twice as far off as predicting no change. Against internal photoemission, the conduction edges of insulators other than silica lay 0.5 eV too low on silicon, on average, and 0.5 eV too high on germanium. Barriers for holes were 0.7 eV too high on average, and Al₂O₃'s and HfO₂'s on silicon 0.9 to 2.3 eV too high. Nine of the alloy channels weren't compared, SiGe among them. The channel's gap, which the barrier for electrons subtracts, is unchecked, as are the density, the permittivity and the bonds.", "properties": {}}, "caveats": ["The potential feels no long-range field, and it sets where the ions near the interface end up, and so the interface's dipole. Melting eight pairs again in r²SCAN moved their mean barriers by up to 0.7 eV, and the standard errors leave that out.", "A stack has a gap if r²SCAN gives it over 0.3 eV at its one k-point. The others are averaged in, and the mean is unsound if they are the majority.", "By our own rule, a cell is partly crystallised if its cations' strongest Bragg peak is over half a perfect crystal's. Glassy ones have 0.15 to 0.4 of it, and some lie between.", "The hybrid's gaps of these glasses can miss those of real films by about 2 eV either way. Silica's is 9.9 eV against a measured 8.9 (Afanas'ev and Stesmans, 2000)."], "this_stack": {"electron_barrier_ev": 1.615, "hole_barrier_ev": 1.593, "r2scan_gap_at_one_k_point_ev": 0.114}, "mean_of_all_stacks": {"electron_barrier_ev": 1.302, "hole_barrier_ev": 1.909, "percent_with_a_gap": 50.0}, "partly_crystallised": false, "strongest_bragg_peak_of_the_cations": 0.205, "mean_atom_of_the_channel_faces": {"bonds_to_insulator_anions": 2.0, "bonds_to_insulator_cations": 0.188, "bonds_along_the_face": 0.0, "share_with_under_four_bonds": 0.0}, "largest_force_left_ev_angstrom": 0.098, "quench_ps": 14.4, "structure_from_learned_potential": {"lattice_angstrom": [[11.106, 0.0, 0.0], [0.0, 11.106, 0.0], [0.0, 0.0, 32.067]], "sites_fractional": [["Si", 0.0324, 0.0321, 0.4466], ["Ge", 0.2179, 0.2554, 0.434], ["Si", 0.9828, 0.4808, 0.4276], ["Ge", 0.2722, 0.7614, 0.4382], ["Si", 0.4685, 0.9781, 0.4369], ["Ge", 0.7795, 0.2777, 0.4326], ["Si", 0.5339, 0.5168, 0.4337], ["Ge", 0.7257, 0.7331, 0.4335], ["Si", 0.1116, 0.3736, 0.3839], ["Ge", 0.3736, 0.1308, 0.3943], ["Si", 0.1242, 0.8831, 0.3967], ["Ge", 0.3833, 0.6213, 0.3918], ["Si", 0.6297, 0.3804, 0.3883], ["Ge", 0.8901, 0.1185, 0.3945], ["Si", 0.611, 0.878, 0.3914], ["Ge", 0.8752, 0.6285, 0.3888], ["Si", 0.9966, 0.2424, 0.3448], ["Ge", 0.2465, 0.0033, 0.3491], ["Si", 0.0066, 0.7564, 0.3492], ["Ge", 0.2483, 0.5029, 0.3472], ["Si", 0.503, 0.2494, 0.3486], ["Ge", 0.7469, 0.0018, 0.3498], ["Si", 0.5018, 0.7477, 0.3467], ["Ge", 0.7499, 0.504, 0.3447], ["Si", 0.1223, 0.125, 0.303], ["Ge", 0.3778, 0.375, 0.303], ["Si", 0.1223, 0.625, 0.303], ["Ge", 0.3778, 0.875, 0.303], ["Si", 0.6223, 0.125, 0.303], ["Ge", 0.8778, 0.375, 0.303], ["Si", 0.6223, 0.625, 0.303], ["Ge", 0.8778, 0.875, 0.303], ["Si", 0.0027, 0.0, 0.2598], ["Ge", 0.2472, 0.25, 0.2598], ["Si", 0.0027, 0.5, 0.2598], ["Ge", 0.2472, 0.75, 0.2598], ["Si", 0.5027, 0.0, 0.2598], ["Ge", 0.7472, 0.25, 0.2598], ["Si", 0.5027, 0.5, 0.2598], ["Ge", 0.7472, 0.75, 0.2598], ["Si", 0.1223, 0.375, 0.2165], ["Ge", 0.3778, 0.125, 0.2165], ["Si", 0.1223, 0.875, 0.2165], ["Ge", 0.3778, 0.625, 0.2165], ["Si", 0.6223, 0.375, 0.2165], ["Ge", 0.8778, 0.125, 0.2165], ["Si", 0.6223, 0.875, 0.2165], ["Ge", 0.8778, 0.625, 0.2165], ["Si", 0.0027, 0.25, 0.1732], ["Ge", 0.2472, 0.0, 0.1732], ["Si", 0.0027, 0.75, 0.1732], ["Ge", 0.2472, 0.5, 0.1732], ["Si", 0.5027, 0.25, 0.1732], ["Ge", 0.7472, 0.0, 0.1732], ["Si", 0.5027, 0.75, 0.1732], ["Ge", 0.7472, 0.5, 0.1732], ["Si", 0.1223, 0.125, 0.1299], ["Ge", 0.3778, 0.375, 0.1299], ["Si", 0.1223, 0.625, 0.1299], ["Ge", 0.3778, 0.875, 0.1299], ["Si", 0.6223, 0.125, 0.1299], ["Ge", 0.8778, 0.375, 0.1299], ["Si", 0.6223, 0.625, 0.1299], ["Ge", 0.8778, 0.875, 0.1299], ["Si", 0.9973, 0.0115, 0.0869], ["Ge", 0.243, 0.2488, 0.0853], ["Si", 0.9992, 0.5045, 0.0853], ["Ge", 0.2429, 0.7526, 0.0871], ["Si", 0.5026, 0.0042, 0.0864], ["Ge", 0.7446, 0.2515, 0.0855], ["Si", 0.5071, 0.5017, 0.0862], ["Ge", 0.745, 0.7489, 0.085], ["Si", 0.104, 0.3647, 0.0427], ["Ge", 0.3874, 0.1347, 0.0422], ["Si", 0.1181, 0.8851, 0.0459], ["Ge", 0.3819, 0.6327, 0.0464], ["Si", 0.6303, 0.3849, 0.0406], ["Ge", 0.8902, 0.1496, 0.0413], ["Si", 0.6196, 0.8802, 0.0427], ["Ge", 0.8758, 0.6293, 0.0396], ["Si", 0.0014, 0.281, 0.9778], ["Ge", 0.2725, 0.9833, 0.003], ["Si", 0.9749, 0.7923, 0.0022], ["Ge", 0.2575, 0.4873, 0.0103], ["Si", 0.4838, 0.286, 0.9983], ["Ge", 0.7644, 0.0023, 0.0025], ["Si", 0.4831, 0.7689, 0.0003], ["Ge", 0.7693, 0.49, 0.9909], ["Lu", 0.0983, 0.6274, 0.9183], ["N", 0.0474, 0.605, 0.7002], ["O", 0.4583, 0.5148, 0.8088], ["O", 0.4967, 0.7852, 0.5394], ["Lu", 0.7315, 0.3708, 0.6563], ["Lu", 0.8407, 0.9272, 0.5349], ["O", 0.1994, 0.7578, 0.8857], ["O", 0.6565, 0.6176, 0.7351], ["Ga", 0.0795, 0.9885, 0.7453], ["O", 0.372, 0.3803, 0.988], ["Ga", 0.7438, 0.3138, 0.7575], ["O", 0.7428, 0.337, 0.8924], ["Ga", 0.0635, 0.7676, 0.6785], ["O", 0.7117, 0.8281, 0.8094], ["O", 0.6701, 0.0053, 0.6402], ["O", 0.1177, 0.3851, 0.7739], ["O", 0.5529, 0.4655, 0.6765], ["O", 0.7932, 0.1051, 0.865], ["O", 0.5544, 0.0559, 0.4668], ["O", 0.548, 0.2527, 0.543], ["Ga", 0.5164, 0.408, 0.5223], ["Lu", 0.8944, 0.9998, 0.9132], ["Ga", 0.1408, 0.1467, 0.9242], ["Lu", 0.2955, 0.3985, 0.9195], ["Lu", 0.3159, 0.9898, 0.6708], ["O", 0.9596, 0.8174, 0.6357], ["O", 0.0668, 0.0409, 0.8876], ["N", 0.372, 0.8826, 0.4606], ["O", 0.4394, 0.0302, 0.6065], ["O", 0.4816, 0.4209, 0.4671], ["O", 0.4928, 0.0103, 0.8903], ["O", 0.6703, 0.6079, 0.8768], ["O", 0.7842, 0.5512, 0.6413], ["N", 0.4804, 0.92, 0.7061], ["O", 0.5818, 0.2425, 0.6541], ["Lu", 0.3662, 0.1256, 0.8546], ["O", 0.5943, 0.0426, 0.8048], ["O", 0.9852, 0.3053, 0.8401], ["Lu", 0.2614, 0.2483, 0.7454], ["O", 0.2576, 0.9167, 0.5546], ["Lu", 0.0918, 0.9058, 0.5938], ["O", 0.4499, 0.504, 0.8985], ["O", 0.846, 0.1963, 0.7857], ["N", 0.3474, 0.1819, 0.6885], ["N", 0.5871, 0.2655, 0.7441], ["O", 0.7845, 0.2832, 0.5964], ["Ga", 0.8206, 0.2691, 0.8444], ["O", 0.7273, 0.0429, 0.9503], ["N", 0.9053, 0.5605, 0.5376], ["Lu", 0.651, 0.6727, 0.5235], ["O", 0.8855, 0.1461, 0.6657], ["Lu", 0.3291, 0.6244, 0.8436], ["O", 0.9164, 0.8447, 0.8731], ["O", 0.0679, 0.3244, 0.6615], ["N", 0.0869, 0.5726, 0.607], ["O", 0.0646, 0.5607, 0.4579], ["O", 0.6512, 0.4877, 0.5401], ["Lu", 0.0973, 0.8956, 0.8475], ["O", 0.2208, 0.5412, 0.9602], ["O", 0.6744, 0.0318, 0.5464], ["Lu", 0.1989, 0.5505, 0.7426], ["N", 0.0145, 0.3143, 0.5499], ["Ga", 0.1379, 0.2447, 0.5157], ["N", 0.2411, 0.697, 0.4919], ["N", 0.2792, 0.2103, 0.5469], ["O", 0.4532, 0.7538, 0.88], ["Lu", 0.3341, 0.8842, 0.9093], ["O", 0.2369, 0.0244, 0.9508], ["Lu", 0.5844, 0.0877, 0.6997], ["Ga", 0.846, 0.4531, 0.9164], ["Ga", 0.6193, 0.1428, 0.5068], ["O", 0.5315, 0.247, 0.8515], ["O", 0.2359, 0.9342, 0.7329], ["Ga", 0.9621, 0.2471, 0.7023], ["O", 0.4871, 0.7227, 0.6289], ["N", 0.9387, 0.5565, 0.885], ["O", 0.55, 0.699, 0.9632], ["Ga", 0.2977, 0.0697, 0.5767], ["Lu", 0.6313, 0.6442, 0.6641], ["N", 0.1181, 0.1497, 0.4642], ["Lu", 0.6326, 0.8234, 0.7428], ["Lu", 0.4904, 0.5168, 0.7432], ["N", 0.1714, 0.0867, 0.6231], ["O", 0.9839, 0.1443, 0.9567], ["O", 0.74, 0.2433, 0.4864], ["O", 0.8851, 0.3937, 0.4533], ["Lu", 0.3184, 0.652, 0.6458], ["O", 0.2864, 0.9551, 0.8498], ["N", 0.8941, 0.3864, 0.9701], ["O", 0.5291, 0.237, 0.9544], ["Lu", 0.8569, 0.5809, 0.7314], ["Lu", 0.0486, 0.496, 0.8289], ["Ga", 0.2266, 0.2344, 0.6477], ["O", 0.4583, 0.7913, 0.7847], ["O", 0.7479, 0.777, 0.6892], ["Lu", 0.7997, 0.0067, 0.7987], ["Ga", 0.3679, 0.8175, 0.7359], ["Ga", 0.0623, 0.4936, 0.655], ["O", 0.7937, 0.771, 0.4854], ["O", 0.3778, 0.8617, 0.9817], ["Ga", 0.3466, 0.8198, 0.5167], ["N", 0.8493, 0.3773, 0.7158], ["O", 0.221, 0.3617, 0.4782], ["Ga", 0.0146, 0.2482, 0.7869], ["Ga", 0.5414, 0.6405, 0.9104], ["O", 0.9994, 0.9651, 0.7954], ["O", 0.3745, 0.4753, 0.5434], ["O", 0.7364, 0.388, 0.8105], ["O", 0.3341, 0.4132, 0.725], ["Lu", 0.6261, 0.1514, 0.9058], ["N", 0.0724, 0.1628, 0.7398], ["Lu", 0.588, 0.4374, 0.8508], ["N", 0.6202, 0.6243, 0.4558], ["O", 0.0507, 0.7497, 0.9635], ["Lu", 0.8218, 0.3813, 0.533], ["O", 0.9095, 0.6039, 0.7935], ["O", 0.9948, 0.8873, 0.7113], ["O", 0.2083, 0.8127, 0.6489], ["O", 0.9403, 0.0256, 0.5797], ["O", 0.1298, 0.3036, 0.9525], ["N", 0.3164, 0.3793, 0.6318], ["O", 0.7355, 0.9929, 0.7322], ["Lu", 0.9857, 0.6965, 0.4966], ["Ga", 0.0605, 0.4859, 0.5552], ["O", 0.2014, 0.5031, 0.8741], ["Lu", 0.5361, 0.8821, 0.8351], ["O", 0.7326, 0.7804, 0.5755], ["Ga", 0.2245, 0.5251, 0.5052], ["Lu", 0.8934, 0.6682, 0.5964], ["Ga", 0.5337, 0.1939, 0.7928], ["Lu", 0.8365, 0.9441, 0.6722], ["Lu", 0.8249, 0.6898, 0.8468], ["Lu", 0.9718, 0.1931, 0.6049], ["Lu", 0.5621, 0.8743, 0.5951], ["Ga", 0.322, 0.3472, 0.5752], ["O", 0.9855, 0.7982, 0.5517], ["O", 0.1834, 0.6297, 0.8009], ["O", 0.365, 0.1792, 0.7924], ["N", 0.3498, 0.6574, 0.7133], ["O", 0.9598, 0.961, 0.4822], ["O", 0.2618, 0.2253, 0.8935], ["Ga", 0.439, 0.3328, 0.6721], ["O", 0.8781, 0.8924, 0.9834], ["Lu", 0.6259, 0.1529, 0.5982]]}, "structure_after_r2scan": {"lattice_angstrom": [[11.106, 0.0, 0.0], [0.0, 11.106, 0.0], [0.0, 0.0, 32.067]], "sites_fractional": [["Si", 0.0253, 0.0288, 0.4474], ["Ge", 0.214, 0.2522, 0.4344], ["Si", 0.9877, 0.4826, 0.4244], ["Ge", 0.2778, 0.7579, 0.4406], ["Si", 0.4705, 0.9764, 0.4359], ["Ge", 0.78, 0.2814, 0.4308], ["Si", 0.5297, 0.513, 0.4338], ["Ge", 0.7216, 0.7284, 0.4342], ["Si", 0.1158, 0.3714, 0.3823], ["Ge", 0.3705, 0.1295, 0.3939], ["Si", 0.1237, 0.8791, 0.3977], ["Ge", 0.3806, 0.6192, 0.391], ["Si", 0.6272, 0.3784, 0.3873], ["Ge", 0.8859, 0.1175, 0.3938], ["Si", 0.6128, 0.8748, 0.3909], ["Ge", 0.8738, 0.6306, 0.3878], ["Si", 0.9961, 0.2409, 0.345], ["Ge", 0.2441, 0.0009, 0.3496], ["Si", 0.0066, 0.7569, 0.3488], ["Ge", 0.2488, 0.5017, 0.346], ["Si", 0.5004, 0.2476, 0.3482], ["Ge", 0.7459, 0.9993, 0.3491], ["Si", 0.5008, 0.7464, 0.347], ["Ge", 0.7485, 0.5029, 0.3449], ["Si", 0.1223, 0.125, 0.303], ["Ge", 0.3778, 0.375, 0.303], ["Si", 0.1223, 0.625, 0.303], ["Ge", 0.3778, 0.875, 0.303], ["Si", 0.6223, 0.125, 0.303], ["Ge", 0.8778, 0.375, 0.303], ["Si", 0.6223, 0.625, 0.303], ["Ge", 0.8778, 0.875, 0.303], ["Si", 0.0027, 0.0, 0.2598], ["Ge", 0.2472, 0.25, 0.2598], ["Si", 0.0027, 0.5, 0.2598], ["Ge", 0.2472, 0.75, 0.2598], ["Si", 0.5027, 0.0, 0.2598], ["Ge", 0.7472, 0.25, 0.2598], ["Si", 0.5027, 0.5, 0.2598], ["Ge", 0.7472, 0.75, 0.2598], ["Si", 0.1223, 0.375, 0.2165], ["Ge", 0.3778, 0.125, 0.2165], ["Si", 0.1223, 0.875, 0.2165], ["Ge", 0.3778, 0.625, 0.2165], ["Si", 0.6223, 0.375, 0.2165], ["Ge", 0.8778, 0.125, 0.2165], ["Si", 0.6223, 0.875, 0.2165], ["Ge", 0.8778, 0.625, 0.2165], ["Si", 0.0027, 0.25, 0.1732], ["Ge", 0.2472, 0.0, 0.1732], ["Si", 0.0027, 0.75, 0.1732], ["Ge", 0.2472, 0.5, 0.1732], ["Si", 0.5027, 0.25, 0.1732], ["Ge", 0.7472, 0.0, 0.1732], ["Si", 0.5027, 0.75, 0.1732], ["Ge", 0.7472, 0.5, 0.1732], ["Si", 0.1223, 0.125, 0.1299], ["Ge", 0.3778, 0.375, 0.1299], ["Si", 0.1223, 0.625, 0.1299], ["Ge", 0.3778, 0.875, 0.1299], ["Si", 0.6223, 0.125, 0.1299], ["Ge", 0.8778, 0.375, 0.1299], ["Si", 0.6223, 0.625, 0.1299], ["Ge", 0.8778, 0.875, 0.1299], ["Si", 0.0032, 0.0062, 0.0866], ["Ge", 0.2478, 0.2415, 0.0857], ["Si", 0.9981, 0.5027, 0.086], ["Ge", 0.2465, 0.7483, 0.0875], ["Si", 0.5049, 0.0004, 0.0862], ["Ge", 0.7494, 0.2475, 0.0851], ["Si", 0.5098, 0.4971, 0.0862], ["Ge", 0.7465, 0.7462, 0.0857], ["Si", 0.1118, 0.366, 0.0463], ["Ge", 0.3879, 0.1255, 0.0407], ["Si", 0.1221, 0.8777, 0.0457], ["Ge", 0.3841, 0.6273, 0.0459], ["Si", 0.6324, 0.376, 0.0404], ["Ge", 0.8927, 0.138, 0.0399], ["Si", 0.6218, 0.873, 0.0426], ["Ge", 0.8773, 0.6273, 0.0401], ["Si", 0.9902, 0.2478, 0.9797], ["Ge", 0.2743, 0.972, 0.002], ["Si", 0.9816, 0.7837, 0.0023], ["Ge", 0.2613, 0.4789, 0.0112], ["Si", 0.4867, 0.2753, 0.9981], ["Ge", 0.7675, 0.9878, 0.002], ["Si", 0.4871, 0.7607, 0.0002], ["Ge", 0.7786, 0.4758, 0.9934], ["Lu", 0.0969, 0.6077, 0.9191], ["N", 0.0422, 0.5848, 0.7016], ["O", 0.4661, 0.499, 0.81], ["O", 0.4968, 0.7852, 0.5451], ["Lu", 0.7376, 0.3325, 0.6583], ["Lu", 0.8364, 0.9149, 0.5377], ["O", 0.2048, 0.732, 0.8855], ["O", 0.6705, 0.6079, 0.7296], ["Ga", 0.0766, 0.9651, 0.7444], ["O", 0.3757, 0.3721, 0.9898], ["Ga", 0.7437, 0.2837, 0.7589], ["O", 0.7475, 0.3114, 0.8944], ["Ga", 0.0607, 0.7466, 0.6789], ["O", 0.7136, 0.801, 0.809], ["O", 0.6686, 0.0013, 0.6369], ["O", 0.1149, 0.361, 0.774], ["O", 0.5542, 0.4392, 0.6824], ["O", 0.7874, 0.0781, 0.8643], ["O", 0.5591, 0.0621, 0.4616], ["O", 0.5455, 0.2464, 0.5394], ["Ga", 0.5077, 0.4013, 0.5216], ["Lu", 0.8897, 0.975, 0.9112], ["Ga", 0.1336, 0.1226, 0.9252], ["Lu", 0.2992, 0.3744, 0.9227], ["Lu", 0.3073, 0.976, 0.6696], ["O", 0.9567, 0.7906, 0.6356], ["O", 0.0654, 0.0123, 0.8881], ["N", 0.3792, 0.8782, 0.4609], ["O", 0.4374, 0.0142, 0.6054], ["O", 0.4753, 0.416, 0.4659], ["O", 0.4903, 0.9902, 0.8894], ["O", 0.6724, 0.5819, 0.8786], ["O", 0.7888, 0.5151, 0.639], ["N", 0.4752, 0.8999, 0.698], ["O", 0.5745, 0.2263, 0.652], ["Lu", 0.3599, 0.1065, 0.8561], ["O", 0.598, 0.0158, 0.8029], ["O", 0.9859, 0.2781, 0.8406], ["Lu", 0.2626, 0.2285, 0.747], ["O", 0.2505, 0.9084, 0.5532], ["Lu", 0.0907, 0.8845, 0.5948], ["O", 0.4485, 0.4836, 0.8996], ["O", 0.848, 0.1679, 0.7864], ["N", 0.3425, 0.1669, 0.6882], ["N", 0.5927, 0.2288, 0.7435], ["O", 0.7785, 0.2644, 0.596], ["Ga", 0.8219, 0.241, 0.8456], ["O", 0.7236, 0.0233, 0.9503], ["N", 0.8988, 0.5421, 0.5378], ["Lu", 0.6409, 0.6697, 0.5259], ["O", 0.8705, 0.1413, 0.6659], ["Lu", 0.328, 0.5951, 0.8471], ["O", 0.919, 0.8161, 0.8732], ["O", 0.0625, 0.3046, 0.6615], ["N", 0.0804, 0.5524, 0.6074], ["O", 0.067, 0.5632, 0.4552], ["O", 0.6405, 0.483, 0.5397], ["Lu", 0.0985, 0.8691, 0.8476], ["O", 0.2156, 0.5156, 0.9603], ["O", 0.688, 0.0381, 0.5415], ["Lu", 0.1967, 0.529, 0.7437], ["N", 0.0067, 0.2951, 0.5496], ["Ga", 0.1355, 0.2355, 0.5165], ["N", 0.2591, 0.6862, 0.4922], ["N", 0.2797, 0.2016, 0.5465], ["O", 0.4567, 0.7309, 0.8781], ["Lu", 0.3392, 0.8627, 0.9085], ["O", 0.2343, 0.0014, 0.9494], ["Lu", 0.5812, 0.0716, 0.6968], ["Ga", 0.8493, 0.4297, 0.9176], ["Ga", 0.6252, 0.1423, 0.5035], ["O", 0.5289, 0.2241, 0.8515], ["O", 0.2323, 0.911, 0.7308], ["Ga", 0.9636, 0.225, 0.7037], ["O", 0.4808, 0.6755, 0.6274], ["N", 0.94, 0.5322, 0.8859], ["O", 0.5497, 0.6906, 0.962], ["Ga", 0.2931, 0.0588, 0.5768], ["Lu", 0.633, 0.6039, 0.6603], ["N", 0.1157, 0.1442, 0.4627], ["Lu", 0.6309, 0.8055, 0.7336], ["Lu", 0.4876, 0.5172, 0.744], ["N", 0.1668, 0.0751, 0.6217], ["O", 0.9626, 0.1384, 0.9459], ["O", 0.7395, 0.2517, 0.4839], ["O", 0.8893, 0.3931, 0.447], ["Lu", 0.3098, 0.6198, 0.6448], ["O", 0.2851, 0.9343, 0.8494], ["N", 0.9096, 0.3785, 0.9741], ["O", 0.5224, 0.2277, 0.9525], ["Lu", 0.8623, 0.5455, 0.7354], ["Lu", 0.0514, 0.4672, 0.831], ["Ga", 0.2221, 0.2226, 0.6482], ["O", 0.4687, 0.7712, 0.777], ["O", 0.7019, 0.7797, 0.6685], ["Lu", 0.799, 0.9776, 0.796], ["Ga", 0.3657, 0.7988, 0.731], ["Ga", 0.0529, 0.4748, 0.6557], ["O", 0.7884, 0.7624, 0.4858], ["O", 0.3809, 0.8518, 0.9815], ["Ga", 0.3522, 0.8145, 0.5197], ["N", 0.8522, 0.3524, 0.7192], ["O", 0.2148, 0.3559, 0.4783], ["Ga", 0.0136, 0.2225, 0.787], ["Ga", 0.5426, 0.6205, 0.9107], ["O", 0.0002, 0.9358, 0.7947], ["O", 0.3662, 0.4657, 0.5434], ["O", 0.7347, 0.3586, 0.8118], ["O", 0.3396, 0.3953, 0.7293], ["Lu", 0.6228, 0.1296, 0.9057], ["N", 0.074, 0.1387, 0.7396], ["Lu", 0.5886, 0.4138, 0.8519], ["N", 0.6139, 0.6218, 0.4552], ["O", 0.0557, 0.7332, 0.9642], ["Lu", 0.8095, 0.3664, 0.5378], ["O", 0.9139, 0.5755, 0.7964], ["O", 0.9886, 0.8729, 0.7081], ["O", 0.2037, 0.7906, 0.6473], ["O", 0.9278, 0.9979, 0.5889], ["O", 0.1356, 0.2549, 0.968], ["N", 0.3137, 0.3712, 0.6335], ["O", 0.7384, 0.9653, 0.7282], ["Lu", 0.9697, 0.6767, 0.4981], ["Ga", 0.0555, 0.4674, 0.5554], ["O", 0.2015, 0.4749, 0.8768], ["Lu", 0.5375, 0.855, 0.8305], ["O", 0.7315, 0.7687, 0.5755], ["Ga", 0.2236, 0.5205, 0.507], ["Lu", 0.8886, 0.6467, 0.5972], ["Ga", 0.5343, 0.1664, 0.7928], ["Lu", 0.8338, 0.9305, 0.6648], ["Lu", 0.8251, 0.665, 0.8476], ["Lu", 0.9679, 0.1743, 0.6052], ["Lu", 0.5632, 0.8469, 0.6109], ["Ga", 0.3148, 0.339, 0.5767], ["O", 0.9864, 0.783, 0.5507], ["O", 0.1865, 0.6001, 0.803], ["O", 0.3655, 0.151, 0.7928], ["N", 0.3434, 0.6364, 0.7128], ["O", 0.9486, 0.9664, 0.4834], ["O", 0.2487, 0.2074, 0.8947], ["Ga", 0.436, 0.3165, 0.6747], ["O", 0.8845, 0.8821, 0.9823], ["Lu", 0.6073, 0.1364, 0.5946]]}, "definitions": "The barrier for holes is the channel's valence edge less the insulator's, and that for electrons is the insulator's conduction edge less the channel's. By our own rule, the glass's valence edge passes over one filled level for every 20 anions, which in oxides usually puts it 0.2 to 0.7 eV under the highest, and with nitrogen can put it further. Its conduction edge passes over up to as many empty levels that are spread over fewer than ten atoms.", "run_times": ["r²SCAN and HSE06 on the channel's crystal in our DFT code (8 atoms): 40 s on 16 vCPUs (AMD EPYC).", "melt, quench and vibrations of the glass with PET-MAD, 6 runs (111 atoms): 1,214 to 3,063 s each on 4 vCPUs (AMD EPYC, Intel Xeon).", "r²SCAN relaxation of the glass in our DFT code, 6 runs (111 atoms): 275 to 1,348 s each on 16 vCPUs (AMD EPYC, Intel Xeon).", "levels of the glass in our DFT code, once with HSE06 and twice with dielectric-dependent PBE0, 6 runs (111 atoms): 547 to 799 s each on 16 vCPUs (AMD EPYC).", "melt and quench of the insulator on the channel with PET-MAD, 10 runs (232 atoms): 515 to 1,871 s each on 16 vCPUs (AMD EPYC, Intel Xeon).", "r²SCAN relaxation of the stack in our DFT code, 10 runs (232 atoms): 303 to 529 s each on 16 vCPUs (AMD EPYC)."]}